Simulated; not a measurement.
{"formula": "GdFeB4", "space_group": "Pbam", "property": "relaxed structure and formation energy", "method": {"name": "r²SCAN", "program": "dft", "known_error": "On magnetic metals in our tests, it missed measured formation enthalpies by 0.08 eV per atom and volumes by 2% on average. Its competing phases and elements may have used one too. Put on one zero, their energies agreed within 0.13 meV per atom in nine of ten, but about one magnetic run in fifty ended in another state."}, "notes": ["A learned potential took the relaxation's first steps, and DFT finished it. No distortion of lower symmetry was looked for, except any that an order of spins or orbitals brings, so the crystal may be unstable against one.", "The hull is built from a list of measured and predicted phases of these elements, in the same method. Most of those were relaxed by a learned potential and then loosely by DFT, which in a few left the potential's cell as it was.", "In our tests the cohesive energies of 22 transition metals missed by 0.4 eV per atom on average, and a compound carries its elements' errors in proportion.", "The states at the Fermi level are averaged over about 0.1 eV.", "A label such as B1 counts that element's sites, in the structure's order.", "r²SCAN puts the magnetic metals Cr, Fe and Co too low in energy beside many of their compounds, so one that has been made can seem unstable, most of all where that element is among its competing phases. In our tests, the formation energies of CoSb, Co₂P, Zr₂Co, HfCo₂, FeGe, FeSi and Cr₃Si lay about 0.1 to 0.2 eV per atom above measured ones, but those of Pt's alloys with Cr or Fe (CrPt₃, FePt, FePt₃ and Fe₃Pt) lay about as far below.", "r²SCAN can give a metal moments that are too large, or that the real one lacks, and can choose the wrong order."], "caution": "Some of these results are doubtful; see the notes after them.", "structure": {"cell": {"a": 5.926, "b": 11.477, "c": 3.445}, "sites": [["Gd", "4g", 0.1266, 0.1505, 0], ["Fe", "4g", 0.1279, 0.4164, 0], ["B", "4h", 0.022, 0.6895, 0.5], ["B", "4h", 0.112, 0.5463, 0.5], ["B", "4h", 0.1401, 0.9669, 0.5], ["B", "4h", 0.2204, 0.8172, 0.5]], "relaxed_in": "r²SCAN", "before_relaxation": {"source": "a calculated one from the Materials Project", "space_group": "Pbam", "cell": {"a": 5.924, "b": 11.472, "c": 3.442}, "sites": [["Gd", "4g", 0.1266, 0.1504, 0], ["Fe", "4g", 0.1274, 0.417, 0], ["B", "4h", 0.0229, 0.6898, 0.5], ["B", "4h", 0.1119, 0.5462, 0.5], ["B", "4h", 0.1397, 0.9669, 0.5], ["B", "4h", 0.2209, 0.8172, 0.5]]}}, "values": {"formation_energy_eV_per_atom": -0.543, "energy_above_hull_meV_per_atom": 0, "cohesive_energy_eV_per_atom": 6.12, "band_gap_eV": 0.0, "states_at_fermi_level_per_eV_per_atom": 0.2, "unenhanced_sommerfeld_coefficient_mJ_per_K2_per_mol_of_atoms": 0.46, "density_g_per_cm3": 7.27, "volume_Å3_per_atom": 9.76, "magnetic_order": "ferrimagnetic", "kind_of_order_is_decided_in_this_method": true, "net_moment_μB_per_formula_unit": 5.46, "dimensions_of_bonding": 3, "is_polar": false, "nearest_neighbours_Å": {"B–B": 1.7, "Fe–B": 2.25, "Gd–B": 2.61}, "neighbours": {"Gd": "14 B at 2.61 to 2.74 Å, 4 Fe (3 at 3.05 and 1 at 3.07 Å) and 5 Gd (2 at 3.45, 2 at 3.74 and 1 at 3.77 Å)", "Fe": "10 B at 2.25 to 2.29 Å, 1 Fe at 2.45 Å and 4 Gd (3 at 3.05 and 1 at 3.07 Å)", "B1": "3 B (1 at 1.73, 1 at 1.79 and 1 at 1.88 Å), 2 Fe at 2.29 Å and 4 Gd (2 at 2.67 and 2 at 2.74 Å)", "B2": "3 B (1 at 1.70 and 2 at 1.73 Å), 4 Fe (2 at 2.27 and 2 at 2.28 Å) and 2 Gd at 2.61 Å", "B3": "3 B (1 at 1.73, 1 at 1.78 and 1 at 1.83 Å), 2 Fe at 2.28 Å and 4 Gd (2 at 2.70 and 2 at 2.72 Å)", "B4": "3 B (1 at 1.78, 1 at 1.79 and 1 at 1.88 Å), 2 Fe at 2.25 Å and 4 Gd (2 at 2.71 and 2 at 2.73 Å)"}, "lowest_mixture_of_other_formulas": [{"formula": "GdB4", "space_group": "P4/mbm", "share_of_atoms": 0.556, "formation_energy_eV_per_atom": -0.646, "structure_is_from": "the Materials Project"}, {"formula": "Fe2B", "space_group": "I4/mcm", "share_of_atoms": 0.25, "formation_energy_eV_per_atom": -0.243, "structure_is_from": "the Materials Project"}, {"formula": "Gd2B5", "space_group": "P2_1/c", "share_of_atoms": 0.194, "formation_energy_eV_per_atom": -0.624, "structure_is_from": "the Materials Project"}], "energy_above_that_mixture_meV_per_atom": -2}, "notes_on_the_results": {"notes": ["One compound that might be among its lowest competing phases, Gd₂Fe₇B₇ (from the Materials Project, space group Pccn, with 128 atoms in its primitive cell), went uncalculated, so the energy above the hull may be too low.", "The formation energy is relative to ferromagnetic hcp Gd, ferromagnetic bcc Fe and α-rhombohedral B.", "Another structure of this formula, one built by analogy in space group I4/mmm, lies 29 meV per atom above the crystal.", "The relaxed crystal is itself among the listed phases, one from the Materials Project, and the Materials Project or the COD lists a sample in its space group."]}, "run_times": {"relaxation_and_ground_state": ["r²SCAN single point (24 atoms, 48 k-points, spin-polarised): 26 s on 4 vCPUs (AMD EPYC).", "r²SCAN single point, 34 runs (spin-polarised): from 12 s (24 atoms, 210 k-points, light settings) to 86 s (24 atoms, 360 k-points) on 16 vCPUs (AMD EPYC), summing to 17 min.", "r²SCAN relaxation, 9 runs (24 atoms, spin-polarised): from 28 s (180 k-points, 5 steps) to 79 s (180 k-points, 6 steps) on 16 vCPUs, summing to 7.3 min.", "r²SCAN single point, 30 runs (24 atoms, 210 k-points, spin-polarised, light settings): 77 s to 7.8 min each on 16 vCPUs, summing to 1.9 h.", "r²SCAN single point with band energies (24 atoms, 360 k-points, bands at 179 k-points, spin-polarised): 52 s on 16 vCPUs (AMD EPYC).", "Together these used 37 vCPU-hours."]}}